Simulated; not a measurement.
{"formula": "TbAl2Ge2", "space_group": "P-3m1", "property": "electron–phonon coupling and superconductivity", "method": {"name": "Harmonic phonons and their coupling to the electrons by linear response in r²SCAN, without spin–orbit coupling, and then the isotropic Eliashberg equations, with an assumed μ* of 0.13, the conventional value (arXiv:cond-mat/9604124), which we take at the phonons' root mean square energy", "program": "our DFT code", "known_error": "In our tests on 39 superconductors it gave 0.3 to 5.5 times the measured transition temperature, and typically 1.3 times, on 20 its λ was typically 1.5 times the value inferred from experiment, and a few metals that hardly superconduct, or don't, got transitions of up to 12 K, but no crystal in those tests has 4f moments."}, "notes": ["The mesh of phonons stands for a supercell 13 Å wide. The electrons' smearing of 0.4 eV, with which the phonons were calculated, can hide a weak charge-density wave. For the sums over the Fermi surface, the phonons and their coupling were interpolated onto a much denser mesh.", "The 4f moments of Tb, which would break the pairs and could remove any transition, are left out.", "A transition temperature of zero means that none was found down to 0.1 K.", "The remaining notes are on the crystal's structure and ground state.", "Tb is calculated as trivalent, with its 4f electrons held in the core, so their moment and levels are left out. Its PAW file is pslibrary's, regenerated with an added f projector that was set by agreement with VASP."], "caution": "Some of these results are doubtful; see the notes after them.", "values": {"electron_phonon_coupling_lambda": 0.32, "lambda_by_the_element_that_moves": {"Tb": 0.1, "Al": 0.09, "Ge": 0.12}, "three_lowest_branches_share_of_lambda_percent": 38, "most_strongly_coupled_share_of_the_zone_that_gives_half_of_lambda_percent": 40, "superconducting_temperature_without_4f_moments_K": 0.0, "superconducting_temperature_at_other_mu_star_without_4f_moments_K": {"0.10": 0.13, "0.16": 0}, "superconducting_temperature_anisotropic_without_4f_moments_K": 0.0, "sommerfeld_coefficient_with_phonon_enhancement_mJ_per_K2_per_mol_of_formula_units": 4.4, "states_of_both_spins_at_fermi_level_per_eV_per_atom": 0.28, "plasma_energy_eV": 4.8, "root_mean_square_fermi_speed_1e6_m_per_s": 0.8, "coupling_weighted_logarithmic_mean_phonon_energy_meV": 15, "coupling_weighted_root_mean_square_phonon_energy_meV": 21, "lambda_times_mean_square_phonon_energy_meV2": 140, "phonon_energy_below_which_half_of_lambda_lies_meV": 15, "highest_phonon_energy_meV": 40}, "structure": {"cell": {"a": 4.237, "c": 6.667}, "sites": [["Tb", "1a", 0, 0, 0], ["Al", "2d", "1/3", "2/3", 0.3569], ["Ge", "2d", "1/3", "2/3", 0.7397]], "relaxed_in": "r²SCAN", "starting_structure": "a measured one from the Crystallography Open Database"}, "ground_state": {"method": "r²SCAN", "program": "our DFT code", "energy_above_hull_meV_per_atom": 0, "magnetic_order_without_4f_moments": "none"}, "notes_on_the_results": {"notes": ["With an eighth of the points on the mesh for the Fermi surface, λ comes out 2% lower. The full mesh's density of states is within 3% of the converged one. The phonons' own mesh wasn't refined. At q = (0.5, 0, 0) and q = (0.5, 0, 0.5) in the reciprocal axes of the cell that is given, where a distortion would double the primitive cell, the phonons are merely interpolated, so an instability there could be missed."]}, "run_times": {"this_property": ["Our DFT code, r²SCAN single point, 2 runs (5 atoms): 5 s (108 k-points) and 16 s (972 k-points) on 4 vCPUs (AMD EPYC).", "Our DFT code, r²SCAN relaxation (5 atoms, 450 k-points, 4 steps): 15 s on 4 vCPUs (AMD EPYC).", "Our DFT code, r²SCAN DFPT electron–phonon coupling with its ground state, Boltzmann resistivity and Eliashberg equations (5 atoms, 486 k-points, 18-point q-mesh, 9,216-point fine k- and q-mesh): 7.2 min on 60 vCPUs (AMD EPYC).", "Together these used 7.3 vCPU-hours."]}}